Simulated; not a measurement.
{"material": "amorphous Si₉₁B₉ oxynitride with 68% N", "family": "silicate glasses and oxynitrides", "design": {"base": "Si", "second": "B", "second_percent": 9, "third": null, "third_percent": 0, "fourth": null, "fourth_percent": 0, "nitrogen": 68}, "nominal_atomic_percent": {"B": 3.66, "N": 40.35, "O": 18.99, "Si": 37.01}, "method": "One cell of this glass, which learned potentials quenched from the melt and DFT then relaxed. One cell's values scatter about the glass's. Springs kept the hot anions from pairing. So fast a quench leaves more disorder than a real glass has, and the composition may really crystallise or unmix. VASP then calculated the cells in r²SCAN+rVV10 at one k-point, without spin. A cell counts as relaxed if no force is over 0.15 eV/Å. A learned potential proposes how the ions follow a strain or a field, and directions in which it slides are pinned. That can leave one cell's modulus a fifth too high. The moduli are Voigt's averages, an upper bound. Neighbours are counted within 1.32 times the cation's usual distance to its three nearest anions, and their means are over the cations. The mean bond length averages each kind of bond's median. The formation energy is from the elements' crystals and molecules, whose runs had their own cutoff and k-meshes, with no correction. The electrons' responses are plain r²SCAN's. The spectrum is of independent electrons on a finer mesh, with the empty bands raised by HSE06's shift. Tauc's line is fitted where α is 30,000 to 200,000 per cm, and no gap is given where it ends well below the cells' lowest transitions. The index is at 633 nm, from ε∞ in a finite field, with that spectrum's dispersion.", "check_against_measurements": {"summary": "Against measurements on dense films and bulk glasses of oxides and oxynitrides, this method's mean error, and its root-mean-square error in a change, were: density 1% low and 5% (45 cases); Young's modulus 18% low and 21% (29 cases); index 1% high and 3% (34 cases); dielectric constant κ 3% low and 37% (76 cases); Tauc gap 13% low and 23% (31 cases, and 1 with no value). Over amorphous materials of all sorts, they were 1% high and 2% for 50 bond lengths, and 1% high and 13% for 53 coordination numbers. No formation energy or thermal conductivity was compared.", "properties": {"density": {"bar": "met", "least_change_taken_as_resolved": "12%"}, "Young's modulus": {"bar": "missed, with an error in a change of 21% (23% among films), against a bar of 11% and 64% for predicting no change", "least_change_taken_as_resolved": "26%"}, "refractive index": {"bar": "missed, with an error in a change of 4.1% among films, against a bar of 3.5% and 19% for predicting no change", "least_change_taken_as_resolved": "7%"}, "dielectric constant κ": {"bar": "missed, with an error in a change of 37% (45% among films), against a bar of 15% and 90% for predicting no change", "least_change_taken_as_resolved": "57%"}, "Tauc gap": {"bar": "missed, with an error in a change of 23%, against a bar of 9% and 39% for predicting no change", "least_change_taken_as_resolved": "26%"}, "mean bond length": {"bar": "missed, with an error in a change of 2.7% among films, against a bar of 2% and 22% for predicting no change", "least_change_taken_as_resolved": "4%"}, "mean coordination number": {"bar": "missed, with an error in a change of 13% (15% among films), against a bar of 10% and 69% for predicting no change", "least_change_taken_as_resolved": "17%"}}}, "atoms_in_the_cell": {"B": 3, "N": 41, "O": 19, "Si": 38}, "density_g_per_cm3": 2.998, "youngs_modulus_gpa": 229.415, "mean_coordination": 4.0, "mean_bond_length_angstrom": 1.693, "formation_energy_ev_per_atom": -1.552, "static_dielectric_constant": 7.64, "refractive_index": 1.917, "tauc_gap_ev": 5.107, "bulk_modulus_gpa": 160.167, "shear_modulus_gpa": 90.945, "electronic_dielectric_constant": 3.59, "hse06_gap_between_levels_at_gamma_ev": 4.669, "failures": [], "structure_from_the_learned_potential": {"cubic_cell_side_angstrom": 10.299, "positions_angstrom": {"B": [[3.168, 5.251, 3.511], [4.604, 1.362, 5.125], [3.771, 9.258, 5.495]], "N": [[0.078, 1.93, 8.884], [0.872, 2.88, 1.241], [3.765, 3.297, 1.408], [8.902, 8.189, 8.325], [8.606, 3.889, 9.946], [3.167, 6.486, 4.246], [7.758, 10.082, 10.162], [7.32, 0.384, 2.789], [6.228, 1.747, 0.556], [7.426, 9.703, 6.385], [8.46, 4.531, 2.522], [2.649, 0.586, 8.065], [4.639, 5.432, 6.278], [1.822, 7.716, 0.75], [1.759, 4.9, 10.203], [6.333, 1.467, 5.413], [4.087, 4.187, 3.898], [7.691, 4.033, 4.787], [1.73, 6.833, 6.517], [9.297, 8.727, 1.246], [1.021, 1.976, 6.4], [8.791, 1.186, 4.904], [0.381, 9.874, 9.91], [9.681, 7.918, 5.975], [3.99, 2.418, 6.054], [2.771, 9.328, 4.453], [8.979, 1.898, 1.518], [10.016, 6.06, 1.089], [8.65, 7.262, 3.508], [5.544, 0.227, 8.384], [7.582, 6.388, 0.869], [6.2, 6.144, 3.233], [5.577, 4.128, 9.673], [0.964, 1.042, 3.614], [10.259, 5.511, 4.826], [4.545, 0.056, 5.808], [3.963, 1.378, 3.635], [6.188, 3.057, 2.724], [4.674, 6.633, 0.571], [0.619, 4.538, 7.617], [7.13, 6.928, 6.017]], "O": [[2.003, 10.09, 1.859], [0.73, 9.488, 7.417], [3.414, 5.686, 8.581], [3.694, 8.205, 2.359], [0.754, 6.985, 8.83], [0.918, 7.777, 3.442], [4.074, 8.118, 6.219], [8.866, 2.968, 6.737], [10.2, 3.082, 3.937], [3.929, 1.613, 9.905], [5.808, 6.585, 8.402], [7.262, 2.145, 8.514], [7.05, 4.583, 7.532], [6.652, 8.833, 4.199], [2.222, 5.05, 2.524], [3.827, 9.2, 10.029], [6.428, 8.453, 1.634], [2.301, 4.382, 5.695], [2.76, 3.214, 8.193]], "Si": [[7.241, 1.87, 1.947], [4.844, 5.73, 9.397], [8.168, 8.217, 6.77], [3.905, 4.052, 5.577], [6.1, 6.844, 1.579], [5.972, 0.168, 6.727], [3.97, 0.23, 9.086], [3.384, 6.685, 5.957], [4.449, 2.865, 2.914], [2.127, 4.642, 8.581], [7.8, 2.485, 5.553], [9.224, 4.435, 4.048], [9.797, 2.6, 0.105], [0.088, 2.105, 2.53], [2.541, 0.368, 3.381], [7.375, 0.042, 4.594], [6.179, 5.873, 6.965], [8.64, 5.045, 0.89], [0.922, 9.166, 1.041], [0.391, 7.869, 7.432], [3.533, 7.958, 0.764], [2.691, 2.003, 7.087], [8.912, 7.15, 1.812], [2.575, 7.892, 3.544], [2.192, 3.99, 1.268], [6.721, 0.903, 9.446], [9.095, 9.125, 9.691], [0.987, 0.359, 8.521], [6.885, 4.5, 3.313], [7.139, 3.734, 8.915], [10.052, 7.212, 4.491], [0.981, 6.424, 0.034], [7.061, 7.272, 4.302], [1.046, 5.319, 6.134], [0.143, 1.566, 4.995], [4.866, 2.772, 0.221], [10.295, 2.926, 7.479], [7.604, 9.574, 1.533]]}}, "structure_relaxed_by_dft": {"cubic_cell_side_angstrom": 10.309, "positions_angstrom": {"B": [[3.171, 5.26, 3.516], [4.603, 1.365, 5.13], [3.765, 9.274, 5.506]], "N": [[0.071, 1.92, 8.892], [0.874, 2.888, 1.247], [3.775, 3.323, 1.402], [8.922, 8.21, 8.329], [8.613, 3.887, 9.956], [3.167, 6.493, 4.253], [7.761, 10.095, 10.175], [7.323, 0.395, 2.796], [6.244, 1.762, 0.548], [7.417, 9.707, 6.405], [8.466, 4.527, 2.526], [2.659, 0.594, 8.084], [4.647, 5.445, 6.283], [1.821, 7.723, 0.744], [1.758, 4.906, 10.212], [6.345, 1.469, 5.419], [4.079, 4.19, 3.906], [7.693, 4.02, 4.79], [1.724, 6.844, 6.523], [9.301, 8.745, 1.255], [1.032, 1.97, 6.413], [8.806, 1.164, 4.93], [0.384, 9.879, 9.914], [9.686, 7.92, 5.983], [3.996, 2.426, 6.056], [2.773, 9.338, 4.456], [8.987, 1.907, 1.521], [10.017, 6.074, 1.074], [8.658, 7.265, 3.511], [5.543, 0.238, 8.392], [7.582, 6.387, 0.874], [6.205, 6.147, 3.234], [5.588, 4.133, 9.676], [0.979, 1.057, 3.623], [10.269, 5.513, 4.831], [4.544, 0.061, 5.814], [3.964, 1.383, 3.63], [6.185, 3.064, 2.714], [4.684, 6.648, 0.563], [0.625, 4.535, 7.631], [7.137, 6.932, 6.019]], "O": [[1.996, 10.098, 1.863], [0.751, 9.497, 7.418], [3.424, 5.687, 8.593], [3.688, 8.211, 2.359], [0.747, 6.985, 8.829], [0.916, 7.785, 3.453], [4.069, 8.131, 6.232], [8.896, 2.973, 6.73], [10.195, 3.076, 3.952], [3.935, 1.591, 9.96], [5.824, 6.594, 8.406], [7.272, 2.146, 8.509], [7.062, 4.586, 7.531], [6.687, 8.843, 4.207], [2.22, 5.059, 2.526], [3.826, 9.21, 10.048], [6.442, 8.463, 1.639], [2.306, 4.399, 5.713], [2.77, 3.213, 8.213]], "Si": [[7.244, 1.879, 1.946], [4.857, 5.738, 9.402], [8.171, 8.222, 6.781], [3.907, 4.06, 5.587], [6.105, 6.853, 1.582], [5.971, 0.171, 6.732], [3.974, 0.228, 9.103], [3.386, 6.693, 5.968], [4.447, 2.876, 2.915], [2.131, 4.643, 8.591], [7.815, 2.479, 5.563], [9.227, 4.438, 4.054], [9.807, 2.598, 0.105], [0.091, 2.101, 2.53], [2.549, 0.368, 3.382], [7.381, 0.044, 4.6], [6.187, 5.878, 6.965], [8.648, 5.047, 0.894], [0.927, 9.174, 1.031], [0.391, 7.881, 7.433], [3.532, 7.961, 0.762], [2.705, 2.005, 7.097], [8.918, 7.16, 1.813], [2.576, 7.901, 3.554], [2.195, 4.0, 1.267], [6.727, 0.909, 9.45], [9.1, 9.143, 9.703], [0.996, 0.357, 8.525], [6.887, 4.496, 3.316], [7.155, 3.738, 8.918], [10.056, 7.216, 4.496], [0.978, 6.429, 0.025], [7.069, 7.273, 4.303], [1.041, 5.325, 6.148], [0.148, 1.563, 5.007], [4.873, 2.778, 0.22], [0.007, 2.924, 7.49], [7.611, 9.591, 1.538]]}}, "run_times": ["melt and quench on the learned potential PET-MAD-S 1.6 (with VASP's single points, to correct its pressure), 6 runs (101 to 103 atoms): 5,969 to 8,483 s each on 4 vCPUs (AMD EPYC).", "r²SCAN+rVV10 relaxation in VASP, 6 runs (101 to 103 atoms): 183 to 389 s each on 16 vCPUs (AMD EPYC, Intel Xeon).", "r²SCAN response to a field in VASP, 4 runs (101 to 103 atoms): 426 to 1,464 s each on 16 vCPUs (AMD EPYC, Intel Xeon).", "r²SCAN+rVV10 force constants in VASP, 4 runs (101 to 103 atoms): 377 to 600 s each on 16 vCPUs (AMD EPYC, Intel Xeon).", "r²SCAN+rVV10 elastic constants in VASP, 6 runs (101 to 103 atoms): 485 to 775 s each on 16 vCPUs (AMD EPYC, Intel Xeon).", "HSE06 levels in VASP, 4 runs (101 to 103 atoms): 76 to 105 s each on 16 vCPUs (Intel Xeon).", "r²SCAN optical spectrum in VASP, 4 runs (101 to 103 atoms): 302 to 453 s each on 16 vCPUs (AMD EPYC, Intel Xeon)."]}